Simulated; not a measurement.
{"about": "The threshold displacement energy is the least kinetic energy that one atom of a crystal has to be given for a defect to be left behind. It decides which ions and electrons damage the crystal in plasma etching, ion implantation and electron microscopy, and it depends strongly on the direction of the kick.", "case": "O, bonded to 4 Hf, in HfO2 (monoclinic baddeleyite structure), kicked in one direction (random direction 6, along [−0.2 −0.29 −1], 33° from pointing at a bonded neighbour)", "series": ["Displacing O, bonded to 4 Hf, in HfO2 (monoclinic baddeleyite structure), as the kick's direction (indexed in axes of about 5.1, 5.2 and 5.3 Å, with β = 99°) changes", "Displacing an atom X, bonded to 4 A, in crystals AX2 of the monoclinic baddeleyite structure, with the kick's direction fixed (random direction 6, along [−0.2 −0.29 −1], 33° from pointing at a bonded neighbour), as the crystal changes"], "method": "Born–Oppenheimer molecular dynamics in r²SCAN, in VASP (plane waves to 400 eV, the PAW files Hf_pv, O_GW_new, the Γ point alone, no spin, and Gaussian smearing of 0.1 eV), in a cell of 192 atoms at the lattice constants of r²SCAN. One atom of the relaxed crystal is given the kick, and our own velocity Verlet integrator moves the atoms on VASP's forces. Friction on the half of the atoms that lie farthest from the kick stands in for the rest of the crystal. A trajectory ends once every atom is back on a site of its own element, though not necessarily its first one, or once the damage has stopped changing. What is left is then relaxed, and counts as damage if an atom is still out of place and the cell lies over 0.5 eV above the perfect one. The kick is raised in strides of 20%, or more while no atom gets far, and the first stride that leaves damage is halved. Where an atom first went over 1.8 bonds and came back, at under two thirds of the threshold, the kicks 9.5% on either side are tried too.", "limits": "The nuclei are classical and start at rest, with no thermal or zero-point motion, which would blur the threshold. The electrons stay in their lowest state without spin, so excited states and doping play no part. The cell as a whole is neutral, though a vacancy and an interstitial in it can take opposite charges. Damage counts as lasting if it's still there at the end, however small the barrier to its healing, so much of it may not survive at room temperature. A stronger kick doesn't always leave more damage, and a narrow window of damage can be missed between the kicks that were tried, or below them.", "tests_of_the_method": "The cell's size, the friction and the rules for ending a trajectory were tested without DFT, on 180 thresholds in eight classical models of Si, diamond, SiC, GaN, CdTe, quartz and MgO, against longer runs in cells of about 4,000 atoms with no friction, and with the damage relaxed in both. Of the thresholds for any damage, 60% were the same and 86% within 20%, but 8% differed by over a factor of 1.5, and those for a vacancy and an interstitial did about as well. In the same models a search in steps of 9.5% found a lower window of damage in a tenth of the cases, a median 30% lower. The PAW files' errors at short range are from two free atoms' energy in r²SCAN, in VASP at 400 eV, less that with all electrons, in PySCF. Of 24 relaxed vacancy–interstitial pairs that were drawn at random (in Al2O3, AlN, GaAs, Ge, MgO, Si3N4, SiC, SiGe, SiO2), and run for 0.5 ps at about 250 K, 24 lasted. ", "lab_check": "In oxides this method missed its check against measurements. It sets r²SCAN's least threshold for a vacancy and an interstitial, over 10 to 16 directions, against one study's least threshold for each atom, as measured by irradiation with electrons: Al in Al2O3, 16.4 against 18 eV (−9%, Radiation Effects 74, 181 (1983)); O in Al2O3, 21.6 against 76 eV (−72%, Radiation Effects 74, 181 (1983)); O in MgO, 19.7 against 49 eV (−60%, J. Chem. Phys. 90, 807 (1989)). Other measurements for O in Al2O3 run from 40 to 90 eV. The median error is 60%, against a pass mark of 25%. Of the 3 pairs whose measured values differ by a factor of 1.5 or more, 3 are in the right order, against a mark of 80%, and the error in their log ratios is 81% of those ratios' size, against a mark of 50%. That is 3 of the 6 atoms that were planned, and the rest were left out for their cost and their little use in chips. Our damage may be among any element and has to last only a picosecond or less, whereas a measurement is put down to one element, and sees only defects that last far longer. The cause of the miss isn't known. These lowest pairs were each run for 0.5 ps at about 280 K and at 890 K. That of O in Al2O3 healed in one of its two runs, but the next lowest, at 23.7 eV, lasted, as did the other two.", "crystal_in_r²SCAN": {"name": "HfO2 (monoclinic baddeleyite structure)", "axes_in_which_directions_are_indexed_Å": {"a": [5.091, 0.0, -0.01], "b": [0.0, 5.159, 0.0], "c": [-0.857, 0.0, 5.198]}, "volume_per_atom_Å³": 11.37, "masses_Da": {"Hf": 178.49, "O": 16.0}, "shortest_distance_between_the_supercell's_images_Å": 13.4, "the_struck_atom's_bonds_Å": {"Hf": [2.13, 2.15, 2.23, 2.24]}, "the_struck_atom's_Bader_charge": -1.35, "mean_Bader_charges": {"Hf": 2.63, "O": -1.32}}, "direction": {"name": "random direction 6, along [−0.2 −0.29 −1], 33° from pointing at a bonded neighbour", "unit_vector": [-0.025, -0.278, -0.96], "atoms_near_its_line": [{"element": "Hf", "ahead_Å": 0.69, "aside_Å": 2.12}, {"element": "Hf", "ahead_Å": 1.88, "aside_Å": 1.22}, {"element": "O", "ahead_Å": 2.46, "aside_Å": 0.94}, {"element": "O", "ahead_Å": 3.43, "aside_Å": 1.69}, {"element": "O", "ahead_Å": 3.53, "aside_Å": 1.88}, {"element": "Hf", "ahead_Å": 4.01, "aside_Å": 1.64}, {"element": "O", "ahead_Å": 4.97, "aside_Å": 1.75}]}, "threshold_displacement_energy_in_r²SCAN": {"for_any_lasting_damage": {"eV": 41.0, "between_eV": [39.1, 42.8]}, "for_a_vacancy_and_an_interstitial": {"eV": 41.0, "between_eV": [39.1, 42.8]}, "about": "Each is the middle of the two kicks that it lies between. The second needs an empty site: one that is left over when as many sites as possible are each given an atom of their own, within 0.8 of their shortest bond, or 0.65 for an atom of another element that has a nearer site. The second is usually sought up to three times the first, or 153 eV. The first also counts switched bonds and swapped atoms, if they cost over 0.5 eV. Either counts damage among any of the crystal's elements, and not only the struck one."}, "kicks_tried_in_r²SCAN": [{"kick_eV": 11.9, "outcome": "no damage: the crystal healed", "farthest_move_of_the_struck_atom_Å": 1.19, "most_kinetic_energy_of_another_atom_eV": 2.1, "fs": 64, "steps": 33, "drift_in_energy_as_percent_of_the_kick": 0.9}, {"kick_eV": 17.2, "outcome": "no damage: the crystal healed", "farthest_move_of_the_struck_atom_Å": 1.62, "most_kinetic_energy_of_another_atom_eV": 3.4, "fs": 80, "steps": 42, "drift_in_energy_as_percent_of_the_kick": 0.9}, {"kick_eV": 20.6, "outcome": "no damage: the crystal healed", "farthest_move_of_the_struck_atom_Å": 1.98, "most_kinetic_energy_of_another_atom_eV": 4.0, "fs": 92, "steps": 47, "drift_in_energy_as_percent_of_the_kick": 0.7}, {"kick_eV": 24.8, "outcome": "no damage: the crystal healed", "farthest_move_of_the_struck_atom_Å": 3.03, "most_kinetic_energy_of_another_atom_eV": 4.0, "fs": 122, "steps": 62, "drift_in_energy_as_percent_of_the_kick": 0.6}, {"kick_eV": 29.7, "outcome": "no damage: the crystal healed, after 2 O atoms had changed places", "farthest_move_of_the_struck_atom_Å": 4.48, "most_kinetic_energy_of_another_atom_eV": 4.5, "fs": 316, "steps": 134, "drift_in_energy_as_percent_of_the_kick": 1.3}, {"kick_eV": 35.7, "outcome": "no damage: the crystal healed, after 2 O atoms had changed places", "farthest_move_of_the_struck_atom_Å": 4.76, "most_kinetic_energy_of_another_atom_eV": 7.7, "fs": 188, "steps": 110, "drift_in_energy_as_percent_of_the_kick": 0.7}, {"kick_eV": 39.1, "outcome": "no damage: the crystal healed, after 2 O atoms had changed places", "farthest_move_of_the_struck_atom_Å": 4.62, "most_kinetic_energy_of_another_atom_eV": 9.8, "fs": 200, "steps": 112, "drift_in_energy_as_percent_of_the_kick": -0.5}, {"kick_eV": 42.8, "outcome": "damage (empty sites: 1 O; atoms between sites or sharing one: 1 O; atoms that are shifted, but keep their neighbours: 1 O)", "farthest_move_of_the_struck_atom_Å": 4.03, "most_kinetic_energy_of_another_atom_eV": 12.3, "stored_energy_eV": 5.73, "fs": 702, "steps": 252, "drift_in_energy_as_percent_of_the_kick": 1.6}], "course_of_the_weakest_damaging_kick_in_r²SCAN": {"kick_eV": 42.8, "columns": ["fs", "the struck atom's distance from its site, Å", "its kinetic energy, eV", "the cell's potential energy, eV"], "rows": [[2.48, 0.56, 40.19, 2.61], [3.98, 0.88, 34.9, 7.84], [5.54, 1.18, 26.64, 15.78], [8.54, 1.64, 22.3, 17.67], [12.63, 2.16, 16.95, 14.24], [18.89, 2.79, 12.2, 19.36], [27.77, 3.35, 5.68, 22.87], [42.01, 3.72, 3.03, 26.4], [63.7, 3.98, 0.48, 29.09], [93.75, 4.0, 0.66, 28.9], [139.35, 2.59, 1.19, 24.77], [209.13, 2.82, 0.2, 22.01], [313.28, 2.22, 0.01, 20.25], [469.72, 2.64, 0.05, 14.81], [702.22, 2.47, 0.01, 11.15]], "highest_potential_energy": {"eV": 30.14, "as_percent_of_the_kick": 70, "fs": 85.9, "the_struck_atom's_distance_from_its_site_Å": 4.03}, "most_kinetic_energy_of_another_atom": {"element": "O", "eV": 12.34, "fs": 14.8}, "closest_approaches_Å": {"Hf–Hf": 3.0, "Hf–O": 1.41, "O–O": 1.08}, "error_of_the_PAW_files_for_two_free_atoms_that_close_as_percent_of_the_kick": {"Hf–O": 0.9, "O–O": 1.0}}, "what_it_leaves_in_r²SCAN": {"kick_eV": 42.8, "the_struck_atom_ends": "on another site of its own element, 2.5 Å from its start", "empty_sites": [{"element": "O", "from_the_struck_atom's_site_Å": 0.0}], "atoms_out_of_place": 2, "those_atoms": [{"atom": "another O (number 128)", "moved_Å": 2.31, "nearest_site": "O", "from_that_site_Å": 1.44, "from_the_nearest_empty_site_or_its_periodic_image_Å": 7.38, "neighbours_Å": [["Hf", 2.04], ["Hf", 2.09], ["Hf", 2.19]]}, {"atom": "another O (number 130)", "moved_Å": 0.96, "nearest_site": "O", "from_that_site_Å": 0.96, "from_the_nearest_empty_site_or_its_periodic_image_Å": 6.85, "neighbours_Å": [["Hf", 2.06], ["Hf", 2.12], ["Hf", 2.13]], "note": "It keeps the neighbours that it started with."}], "atoms_that_took_a_like_atom's_site": 2, "stored_energy_eV": 5.73, "stored_as_percent_of_the_kick": 13}, "energies_by_method": {"about": "Single points in VASP, without spin, on the r²SCAN structures from the kick of 42.8 eV, each less the perfect cell's energy in the same method. They show how far the methods agree on the energies behind the threshold, and aren't thresholds themselves.", "potential_energy_of_its_highest_frame": {"r²SCAN": {"eV": 30.14}, "PBEsol": {"eV": 28.39, "percent_over_r²SCAN": -5.8}, "RPBE": {"eV": 29.1, "percent_over_r²SCAN": -3.4}, "HSE06": {"eV": 31.09, "percent_over_r²SCAN": 3.1}, "with_other_settings": {"r²SCAN on four k-points": {"eV": 30.16, "percent_over_r²SCAN": 0.1}}, "the_methods_agree_on_its_sign": true}, "energy_stored_in_the_relaxed_damage": {"r²SCAN": {"eV": 5.73}, "PBEsol": {"eV": 5.52, "percent_over_r²SCAN": -3.8}, "RPBE": {"eV": 5.56, "percent_over_r²SCAN": -2.9}, "HSE06": {"eV": 5.88, "percent_over_r²SCAN": 2.5}, "with_other_settings": {"r²SCAN on four k-points": {"eV": 5.73, "percent_over_r²SCAN": 0.0}}, "the_methods_agree_on_its_sign": true}, "spin": "In r²SCAN, a start from parallel moments on the atoms around the damage finds no lower state with spin."}, "projectiles_from_r²SCAN's_threshold_for_any_damage": {"about": "The least energy with which each could hand a free atom of this element 41.0 eV, in one head-on collision. These aren't a real ion's thresholds: it loses energy on its way in and pushes on several atoms at once, but in a compound can hand on more by way of another element's atom.", "ions_eV": {"H": 184.0, "He": 64.0, "B": 42.6, "F": 41.3, "Ar": 50.2, "As": 70.7, "Xe": 106.0}, "electron_keV": 242.0}, "repeats": [{"method": "r²SCAN as above, in steps of 9.5% down to half the threshold, to see whether the search had passed over a window of damage", "kicks_that_left_no_damage_eV": [20.6, 22.6, 24.8, 27.1, 29.7, 32.6, 35.7, 39.1], "kicks_that_left_damage_eV": []}], "structures": {"about": "Lengths are in Å, positions are Cartesian, and atoms are counted from 0.", "primitive_cell": {"symbols": ["Hf", "Hf", "Hf", "Hf", "O", "O", "O", "O", "O", "O", "O", "O"], "cell": [[5.0915, 0.0, -0.0104], [0.0, 5.1587, 0.0], [-0.8572, 0.0, 5.1976]], "positions": [[0.4599, 0.216, 4.1151], [3.7744, 4.9427, 1.0721], [3.3457, 2.7954, 3.6709], [0.8885, 2.3634, 1.5163], [0.2476, 3.8289, 0.1092], [3.9866, 1.3299, 5.078], [4.4152, 1.2495, 2.4792], [-0.181, 3.9092, 2.708], [2.0543, 0.856, 0.8077], [2.1799, 4.3027, 4.3795], [2.6085, 3.4354, 1.7807], [1.6257, 1.7234, 3.4065]]}, "struck_atom_of_the_primitive_cell": 4, "supercell_in_primitive_vectors": [[2, 0, 2], [1, -1, -2], [2, 2, 0]], "struck_atom_of_the_supercell": {"number": 4, "starts_at": [0.249, 3.829, 0.11]}, "supercell_after_the_kick_of_42.8_eV": {"symbols": ["Hf", "Hf", "Hf", "Hf", "O", "O", "O", "O", "O", "O", "O", "O", "Hf", "Hf", "Hf", "Hf", "O", "O", "O", "O", "O", "O", "O", "O", "Hf", "Hf", "Hf", "Hf", "O", "O", "O", "O", "O", "O", "O", "O", "Hf", "Hf", "Hf", "Hf", "O", "O", "O", "O", "O", "O", "O", "O", "Hf", "Hf", "Hf", "Hf", "O", "O", "O", "O", "O", "O", "O", "O", "Hf", "Hf", "Hf", "Hf", "O", "O", "O", "O", "O", "O", "O", "O", "Hf", "Hf", "Hf", "Hf", "O", "O", "O", "O", "O", "O", "O", "O", "Hf", "Hf", "Hf", "Hf", "O", "O", "O", "O", "O", "O", "O", "O", "Hf", "Hf", "Hf", "Hf", "O", "O", "O", "O", "O", "O", "O", "O", "Hf", "Hf", "Hf", "Hf", "O", "O", "O", "O", "O", "O", "O", "O", "Hf", "Hf", "Hf", "Hf", "O", "O", "O", "O", "O", "O", "O", "O", "Hf", "Hf", "Hf", "Hf", "O", "O", "O", "O", "O", "O", "O", "O", "Hf", "Hf", "Hf", "Hf", "O", "O", "O", "O", "O", "O", "O", "O", "Hf", "Hf", "Hf", "Hf", "O", "O", "O", "O", "O", "O", "O", "O", "Hf", "Hf", "Hf", "Hf", "O", "O", "O", "O", "O", "O", "O", "O", "Hf", "Hf", "Hf", "Hf", "O", "O", "O", "O", "O", "O", "O", "O"], "cell": [[8.4685, 0.0, 10.3744], [6.806, -5.1587, -10.4056], [10.183, 10.3175, -0.0208]], "positions": [[0.46, 0.23, 4.06], [3.81, 4.98, 1.05], [3.39, 2.82, 3.68], [0.98, 2.32, 1.61], [0.67, 3.93, -2.34], [3.99, 1.36, 5.07], [4.39, 1.26, 2.47], [-0.14, 3.95, 2.51], [2.04, 0.77, 0.87], [2.19, 4.32, 4.36], [2.6, 3.48, 1.72], [1.59, 1.85, 3.43], [6.41, 0.2, -1.09], [9.71, 4.95, -4.11], [9.27, 2.8, -1.52], [6.83, 2.37, -3.69], [6.19, 3.81, -5.09], [9.94, 1.33, -0.14], [10.35, 1.23, -2.7], [5.77, 3.92, -2.49], [8.0, 0.86, -4.41], [8.13, 4.34, -0.85], [8.55, 3.42, -3.41], [7.56, 1.73, -1.78], [5.52, 0.19, 4.1], [8.84, 4.96, 1.07], [8.4, 2.79, 3.69], [5.98, 2.35, 1.5], [5.33, 3.84, 0.1], [9.08, 1.33, 5.07], [9.48, 1.25, 2.47], [4.91, 3.92, 2.69], [7.14, 0.84, 0.81], [7.3, 4.37, 4.33], [7.7, 3.43, 1.75], [6.68, 1.75, 3.41], [4.67, 0.23, 9.28], [8.05, 5.03, 6.27], [7.5, 2.75, 8.69], [5.08, 2.34, 6.65], [4.48, 3.84, 5.28], [8.34, 1.68, 10.28], [8.65, 1.24, 7.67], [4.09, 3.91, 7.89], [6.3, 0.87, 5.99], [6.59, 4.27, 9.66], [6.83, 3.46, 6.89], [5.82, 1.73, 8.55], [5.57, 5.39, 4.11], [8.83, 10.1, 1.06], [8.45, 7.95, 3.67], [5.98, 7.53, 1.52], [5.37, 9.04, 0.13], [9.08, 6.52, 5.03], [9.47, 6.4, 2.45], [4.91, 9.06, 2.73], [7.14, 6.03, 0.8], [7.27, 9.44, 4.39], [7.69, 8.63, 1.76], [6.71, 6.91, 3.39], [11.47, 0.2, -1.11], [14.83, 4.94, -4.13], [14.4, 2.77, -1.58], [11.92, 2.36, -3.68], [11.29, 3.83, -5.08], [15.08, 1.16, -0.14], [15.52, 1.3, -2.76], [10.85, 3.89, -2.48], [13.11, 0.88, -4.41], [13.2, 4.25, -0.84], [13.62, 3.44, -3.42], [12.69, 1.65, -1.81], [10.63, 0.22, 4.09], [13.96, 4.93, 1.04], [13.52, 2.81, 3.67], [11.02, 2.41, 1.53], [10.4, 3.84, 0.11], [14.17, 1.32, 5.05], [14.58, 1.29, 2.47], [9.98, 3.9, 2.72], [12.16, 0.85, 0.82], [12.35, 4.31, 4.35], [12.78, 3.41, 1.76], [11.79, 1.73, 3.41], [9.82, 0.22, 9.31], [13.09, 4.96, 6.25], [12.69, 2.79, 8.85], [10.24, 2.35, 6.71], [9.54, 3.81, 5.34], [13.31, 1.32, 10.26], [13.73, 1.24, 7.66], [11.27, 5.84, 6.05], [11.37, 0.83, 6.01], [11.49, 4.3, 9.54], [11.96, 3.38, 6.95], [10.96, 1.72, 8.6], [11.51, 5.37, -1.09], [14.82, 10.1, -4.15], [14.42, 7.92, -1.56], [11.93, 7.52, -3.69], [11.3, 8.98, -5.11], [15.06, 6.41, -0.18], [15.48, 6.42, -2.77], [10.89, 9.08, -2.5], [13.1, 6.01, -4.39], [13.23, 9.46, -0.85], [13.67, 8.57, -3.45], [12.68, 6.87, -1.8], [10.61, 5.35, 4.12], [13.96, 10.04, 1.09], [13.41, 7.96, 3.77], [11.07, 7.51, 1.48], [10.42, 9.07, 0.09], [14.22, 6.43, 5.05], [14.59, 6.39, 2.46], [10.0, 9.05, 2.67], [12.23, 5.97, 0.79], [12.5, 9.78, 4.03], [12.81, 8.5, 1.72], [11.74, 6.86, 3.37], [9.93, 5.55, 9.15], [12.99, 10.02, 6.18], [12.72, 8.08, 8.91], [10.57, 7.73, 6.58], [9.63, 9.06, 5.26], [13.32, 6.52, 10.27], [13.74, 6.42, 7.67], [9.08, 9.07, 7.88], [12.37, 8.08, 5.69], [11.4, 9.25, 9.9], [11.63, 9.29, 7.54], [11.11, 6.93, 8.45], [15.74, 0.21, 4.07], [19.03, 4.94, 1.14], [18.61, 2.8, 3.69], [16.18, 2.37, 1.51], [15.5, 3.74, 0.08], [19.27, 1.33, 5.08], [19.68, 1.26, 2.46], [15.09, 3.9, 2.68], [17.42, 0.96, 0.68], [17.43, 4.26, 4.42], [17.82, 3.5, 1.91], [16.92, 1.68, 3.37], [16.7, 5.3, -1.15], [19.9, 10.11, -4.16], [19.48, 7.93, -1.58], [17.03, 7.51, -3.75], [16.41, 8.99, -5.19], [20.1, 6.49, -0.14], [20.54, 6.4, -2.76], [15.98, 9.07, -2.54], [18.2, 6.09, -4.54], [18.33, 9.46, -0.86], [18.75, 8.6, -3.46], [17.79, 6.85, -1.85], [15.73, 5.37, 4.08], [19.04, 10.09, 1.05], [18.61, 7.95, 3.65], [16.14, 7.5, 1.5], [15.53, 8.95, 0.07], [19.26, 6.48, 5.07], [19.71, 6.43, 2.49], [15.1, 9.05, 2.67], [17.36, 6.05, 0.77], [17.47, 9.49, 4.33], [17.88, 8.59, 1.75], [16.92, 6.86, 3.38], [14.88, 5.41, 9.27], [18.19, 10.09, 6.22], [17.77, 7.98, 8.82], [15.28, 7.53, 6.66], [14.74, 9.02, 5.27], [18.41, 6.53, 10.24], [18.84, 6.41, 7.67], [14.24, 9.05, 7.87], [16.49, 6.03, 6.0], [16.63, 9.55, 9.51], [17.04, 8.59, 6.93], [16.03, 6.93, 8.6], [20.84, 5.37, 4.11], [24.0, 10.21, 1.08], [23.7, 7.95, 3.6], [21.24, 7.52, 1.48], [20.64, 8.99, 0.06], [24.32, 6.51, 5.02], [24.79, 6.4, 2.42], [20.19, 9.07, 2.67], [22.43, 6.05, 0.74], [22.56, 9.48, 4.32], [22.94, 8.62, 1.76], [22.01, 6.87, 3.37]]}}, "run_times": ["r²SCAN relaxation of the crystal's own cell in VASP (12 atoms): 1,256 s on 16 vCPUs (AMD EPYC).", "r²SCAN relaxation in VASP (192 atoms): 913 s on 32 vCPUs (AMD EPYC).", "a leg of a r²SCAN trajectory in VASP, 19 runs (192 atoms): 1,880 to 7,479 s each on 32 vCPUs (AMD EPYC, Intel Xeon).", "r²SCAN relaxation after a trajectory, in VASP (192 atoms): 881 s on 32 vCPUs (AMD EPYC).", "single points in VASP (r²SCAN, PBEsol, RPBE), 3 runs (192 atoms): 399 to 737 s each on 32 vCPUs (AMD EPYC).", "single point in VASP (r²SCAN), 4 runs (192 atoms): 347 to 1,973 s each on 32 vCPUs (AMD EPYC, Intel Xeon).", "single points in VASP (r²SCAN, HSE06), 3 runs (192 atoms): 2,518 to 4,184 s each on 32 vCPUs (AMD EPYC, Intel Xeon).", "r²SCAN single point in VASP, with Bader's charges by critic2 (192 atoms): 284 s on 32 vCPUs (AMD EPYC)."]}